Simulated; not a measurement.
{"series": "A free film of polar orthorhombic (Pca2₁) HfO2 with (101) faces, 6 layers of cations thick, at its crystal's own lattice", "what_changes": "what cancels the polarisation's bound charge", "about": "These values are gathered from the members' own records, and the series may have further members that aren't given here. A pair of members is compared in the methods that have both. The methods disagree on it if two put it in opposite orders, each by more than any stated margin, and it's otherwise too close to tell if one is within that margin. Signs are counted likewise. A percentage is null where the mean size is within the margin. Agreement between methods doesn't show that they're right.", "quantities": [{"quantity": "the film's gap, in eV", "methods_and_checks": [{"for": ["nothing"], "about": "Single points, in VASP unless another code is named, on r²SCAN+rVV10 structures that the learned potential PET-MAD searched, at 0 K with static nuclei. One-shot HSE06 is HSE06's energy and levels on r²SCAN+rVV10's orbitals, without self-consistency. The crystals' ionisation energies in HSE06, one-shot or self-consistent, against 9 from photoemission on oxides and GaN: 7% off on average (our mark is 10%), and 3 are too large in size; the changes between them are 71% off (mark 50%), and 24 of 27 go the right way. This missed our marks. A search with twice the effort, from another seed, found a lower form, by over 0.02 J/m², in 0 of 40 bare films that keep their phase. The largest gain was 0.00 J/m², or 0% of their mean surface energy. The records give the forms so found, but a film with no such start may have missed as much. One-shot gaps are wider than self-consistent ones by 10% in TiO2, 32% in CeO2, and within 5% of them in our other compounds that had both."}, {"for": ["1 × (F⁻ added on the polarisation's positive face and O replaced by F on its negative one)"], "about": "Single points, in VASP unless another code is named, on r²SCAN+rVV10 structures that the learned potential PET-MAD searched, at 0 K with static nuclei. One-shot HSE06 is HSE06's energy and levels on r²SCAN+rVV10's orbitals, without self-consistency. The crystals' ionisation energies in HSE06, one-shot or self-consistent, against 9 from photoemission on oxides and GaN: 7% off on average (our mark is 10%), and 3 are too large in size; the changes between them are 71% off (mark 50%), and 24 of 27 go the right way. This missed our marks. A search with twice the effort, from another seed, found a lower form, by over 0.02 J/m², in 3 of 34 films with an ending or moved ions that keep their phase. The largest gain was 0.09 J/m², or 8% of their mean surface energy. The records give the forms so found, but a film with no such start may have missed as much. One-shot gaps are wider than self-consistent ones by 10% in TiO2, 32% in CeO2, and within 5% of them in our other compounds that had both."}, {"for": ["1 × (OH⁻ added on the polarisation's positive face and H⁺ added on its negative one)"], "about": "Single points, in VASP unless another code is named, on r²SCAN+rVV10 structures that the learned potential PET-MAD searched, at 0 K with static nuclei. One-shot HSE06 is HSE06's energy and levels on r²SCAN+rVV10's orbitals, without self-consistency. The crystals' ionisation energies in HSE06, one-shot or self-consistent, against 9 from photoemission on oxides and GaN: 7% off on average (our mark is 10%), and 3 are too large in size; the changes between them are 71% off (mark 50%), and 24 of 27 go the right way. This missed our marks. A search with twice the effort, from another seed, found a lower form, by over 0.02 J/m², in 3 of 34 films with an ending or moved ions that keep their phase. The largest gain was 0.09 J/m², or 8% of their mean surface energy. The records give the forms so found, but a film with no such start may have missed as much. With hydrogen on the faces, the levels depend on which of several nearly tied arrangements is lowest. In 33 of our first 94 watered films with several forms, those within 0.1 eV of each other differed by over 0.5 eV in the vacuum's step, and by up to 1.9 eV, or 30% of an ionisation energy. One-shot gaps are wider than self-consistent ones by 10% in TiO2, 32% in CeO2, and within 5% of them in our other compounds that had both."}], "members": [{"member": "nothing", "note": "A film that we count as having left this phase is 0.08 J/m² lower in r²SCAN+rVV10. Its faces have over 11 μC/cm² of uncancelled charge.", "r²SCAN+rVV10": 2.83, "one-shot HSE06": 3.81, "HSE06": 3.62}, {"member": "1 × (F⁻ added on the polarisation's positive face and O replaced by F on its negative one)", "note": "The bare film that its change counts from is only metastable, 0.08 J/m² over one that has left the phase, in r²SCAN+rVV10.", "r²SCAN+rVV10": 4.39, "one-shot HSE06": 5.47, "HSE06": 5.37}, {"member": "1 × (OH⁻ added on the polarisation's positive face and H⁺ added on its negative one)", "note": "The bare film that its change counts from is only metastable, 0.08 J/m² over one that has left the phase, in r²SCAN+rVV10.", "r²SCAN+rVV10": 4.42, "one-shot HSE06": 5.44, "HSE06": 5.3}], "agreement": {"margin": 0.05, "all methods": {"on_each_member's_sign": {"agree": 3, "disagree": 0}, "on_each_pair's_order": {"agree": 2, "disagree": 0, "too_close_to_tell": 1}}, "one-shot HSE06 against r²SCAN+rVV10": {"on_each_member's_sign": {"agree": 3, "disagree": 0}, "on_each_pair's_order": {"agree": 2, "disagree": 0, "too_close_to_tell": 1}, "mean_difference": 1.03, "mean_absolute_difference_as_percent_of_the_mean_size": 26.5, "mean_absolute_difference_in_changes_between_members_as_percent_of_their_mean_size": 6.3}, "HSE06 against r²SCAN+rVV10": {"on_each_member's_sign": {"agree": 3, "disagree": 0}, "on_each_pair's_order": {"agree": 2, "disagree": 0, "too_close_to_tell": 1}, "mean_difference": 0.883, "mean_absolute_difference_as_percent_of_the_mean_size": 22.8, "mean_absolute_difference_in_changes_between_members_as_percent_of_their_mean_size": 11.9}}}, {"quantity": "the crystal's ionisation energy through the film's faces, as their mean, in eV", "methods_and_checks": [{"for": ["nothing"], "about": "Single points, in VASP unless another code is named, on r²SCAN+rVV10 structures that the learned potential PET-MAD searched, at 0 K with static nuclei. One-shot HSE06 is HSE06's energy and levels on r²SCAN+rVV10's orbitals, without self-consistency. The crystals' ionisation energies in HSE06, one-shot or self-consistent, against 9 from photoemission on oxides and GaN: 7% off on average (our mark is 10%), and 3 are too large in size; the changes between them are 71% off (mark 50%), and 24 of 27 go the right way. This missed our marks. A search with twice the effort, from another seed, found a lower form, by over 0.02 J/m², in 0 of 40 bare films that keep their phase. The largest gain was 0.00 J/m², or 0% of their mean surface energy. The records give the forms so found, but a film with no such start may have missed as much. One-shot gaps are wider than self-consistent ones by 10% in TiO2, 32% in CeO2, and within 5% of them in our other compounds that had both."}, {"for": ["1 × (F⁻ added on the polarisation's positive face and O replaced by F on its negative one)"], "about": "Single points, in VASP unless another code is named, on r²SCAN+rVV10 structures that the learned potential PET-MAD searched, at 0 K with static nuclei. One-shot HSE06 is HSE06's energy and levels on r²SCAN+rVV10's orbitals, without self-consistency. The crystals' ionisation energies in HSE06, one-shot or self-consistent, against 9 from photoemission on oxides and GaN: 7% off on average (our mark is 10%), and 3 are too large in size; the changes between them are 71% off (mark 50%), and 24 of 27 go the right way. This missed our marks. A search with twice the effort, from another seed, found a lower form, by over 0.02 J/m², in 3 of 34 films with an ending or moved ions that keep their phase. The largest gain was 0.09 J/m², or 8% of their mean surface energy. The records give the forms so found, but a film with no such start may have missed as much. One-shot gaps are wider than self-consistent ones by 10% in TiO2, 32% in CeO2, and within 5% of them in our other compounds that had both."}, {"for": ["1 × (OH⁻ added on the polarisation's positive face and H⁺ added on its negative one)"], "about": "Single points, in VASP unless another code is named, on r²SCAN+rVV10 structures that the learned potential PET-MAD searched, at 0 K with static nuclei. One-shot HSE06 is HSE06's energy and levels on r²SCAN+rVV10's orbitals, without self-consistency. The crystals' ionisation energies in HSE06, one-shot or self-consistent, against 9 from photoemission on oxides and GaN: 7% off on average (our mark is 10%), and 3 are too large in size; the changes between them are 71% off (mark 50%), and 24 of 27 go the right way. This missed our marks. A search with twice the effort, from another seed, found a lower form, by over 0.02 J/m², in 3 of 34 films with an ending or moved ions that keep their phase. The largest gain was 0.09 J/m², or 8% of their mean surface energy. The records give the forms so found, but a film with no such start may have missed as much. With hydrogen on the faces, the levels depend on which of several nearly tied arrangements is lowest. In 33 of our first 94 watered films with several forms, those within 0.1 eV of each other differed by over 0.5 eV in the vacuum's step, and by up to 1.9 eV, or 30% of an ionisation energy. One-shot gaps are wider than self-consistent ones by 10% in TiO2, 32% in CeO2, and within 5% of them in our other compounds that had both."}], "members": [{"member": "nothing", "note": "A film that we count as having left this phase is 0.08 J/m² lower in r²SCAN+rVV10. Its faces have over 11 μC/cm² of uncancelled charge."}, {"member": "1 × (F⁻ added on the polarisation's positive face and O replaced by F on its negative one)", "note": "The bare film that its change counts from is only metastable, 0.08 J/m² over one that has left the phase, in r²SCAN+rVV10.", "r²SCAN+rVV10": 7.54, "one-shot HSE06": 8.29, "HSE06": 8.28}, {"member": "1 × (OH⁻ added on the polarisation's positive face and H⁺ added on its negative one)", "note": "The bare film that its change counts from is only metastable, 0.08 J/m² over one that has left the phase, in r²SCAN+rVV10.", "r²SCAN+rVV10": 6.32, "one-shot HSE06": 7.07, "HSE06": 7.0}], "agreement": {"margin": 0.05, "all methods": {"on_each_member's_sign": {"agree": 2, "disagree": 0}, "on_each_pair's_order": {"agree": 1, "disagree": 0}}, "one-shot HSE06 against r²SCAN+rVV10": {"on_each_member's_sign": {"agree": 2, "disagree": 0}, "on_each_pair's_order": {"agree": 1, "disagree": 0}, "mean_difference": 0.75, "mean_absolute_difference_as_percent_of_the_mean_size": 10.8, "mean_absolute_difference_in_changes_between_members_as_percent_of_their_mean_size": 0.0}, "HSE06 against r²SCAN+rVV10": {"on_each_member's_sign": {"agree": 2, "disagree": 0}, "on_each_pair's_order": {"agree": 1, "disagree": 0}, "mean_difference": 0.71, "mean_absolute_difference_as_percent_of_the_mean_size": 10.2, "mean_absolute_difference_in_changes_between_members_as_percent_of_their_mean_size": 4.9}}}, {"quantity": "the mean surface stress, in N/m", "methods_and_checks": [{"for": ["nothing"], "about": "Single points, in VASP unless another code is named, on r²SCAN+rVV10 structures that the learned potential PET-MAD searched, at 0 K with static nuclei. One-shot HSE06 is HSE06's energy and levels on r²SCAN+rVV10's orbitals, without self-consistency. It hasn't been checked against measurements. A search with twice the effort, from another seed, found a lower form, by over 0.02 J/m², in 0 of 40 bare films that keep their phase. The largest gain was 0.00 J/m², or 0% of their mean surface energy. The records give the forms so found, but a film with no such start may have missed as much."}, {"for": ["1 × (F⁻ added on the polarisation's positive face and O replaced by F on its negative one)", "1 × (OH⁻ added on the polarisation's positive face and H⁺ added on its negative one)"], "about": "Single points, in VASP unless another code is named, on r²SCAN+rVV10 structures that the learned potential PET-MAD searched, at 0 K with static nuclei. One-shot HSE06 is HSE06's energy and levels on r²SCAN+rVV10's orbitals, without self-consistency. It hasn't been checked against measurements. A search with twice the effort, from another seed, found a lower form, by over 0.02 J/m², in 3 of 34 films with an ending or moved ions that keep their phase. The largest gain was 0.09 J/m², or 8% of their mean surface energy. The records give the forms so found, but a film with no such start may have missed as much."}], "members": [{"member": "nothing", "note": "A film that we count as having left this phase is 0.08 J/m² lower in r²SCAN+rVV10. Its faces have over 11 μC/cm² of uncancelled charge."}, {"member": "1 × (F⁻ added on the polarisation's positive face and O replaced by F on its negative one)", "note": "The bare film that its change counts from is only metastable, 0.08 J/m² over one that has left the phase, in r²SCAN+rVV10.", "r²SCAN+rVV10": 1.29}, {"member": "1 × (OH⁻ added on the polarisation's positive face and H⁺ added on its negative one)", "note": "The bare film that its change counts from is only metastable, 0.08 J/m² over one that has left the phase, in r²SCAN+rVV10.", "r²SCAN+rVV10": 2.99}]}, {"quantity": "the vacuum's level beside the polarisation's negative face, over that beside its positive one, in eV", "methods_and_checks": [{"for": ["nothing"], "about": "Single points, in VASP unless another code is named, on r²SCAN+rVV10 structures that the learned potential PET-MAD searched, at 0 K with static nuclei. One-shot HSE06 is HSE06's energy and levels on r²SCAN+rVV10's orbitals, without self-consistency. It hasn't been checked against measurements. A search with twice the effort, from another seed, found a lower form, by over 0.02 J/m², in 0 of 40 bare films that keep their phase. The largest gain was 0.00 J/m², or 0% of their mean surface energy. The records give the forms so found, but a film with no such start may have missed as much."}, {"for": ["1 × (F⁻ added on the polarisation's positive face and O replaced by F on its negative one)"], "about": "Single points, in VASP unless another code is named, on r²SCAN+rVV10 structures that the learned potential PET-MAD searched, at 0 K with static nuclei. One-shot HSE06 is HSE06's energy and levels on r²SCAN+rVV10's orbitals, without self-consistency. It hasn't been checked against measurements. A search with twice the effort, from another seed, found a lower form, by over 0.02 J/m², in 3 of 34 films with an ending or moved ions that keep their phase. The largest gain was 0.09 J/m², or 8% of their mean surface energy. The records give the forms so found, but a film with no such start may have missed as much."}, {"for": ["1 × (OH⁻ added on the polarisation's positive face and H⁺ added on its negative one)"], "about": "Single points, in VASP unless another code is named, on r²SCAN+rVV10 structures that the learned potential PET-MAD searched, at 0 K with static nuclei. One-shot HSE06 is HSE06's energy and levels on r²SCAN+rVV10's orbitals, without self-consistency. It hasn't been checked against measurements. A search with twice the effort, from another seed, found a lower form, by over 0.02 J/m², in 3 of 34 films with an ending or moved ions that keep their phase. The largest gain was 0.09 J/m², or 8% of their mean surface energy. The records give the forms so found, but a film with no such start may have missed as much. With hydrogen on the faces, the levels depend on which of several nearly tied arrangements is lowest. In 33 of our first 94 watered films with several forms, those within 0.1 eV of each other differed by over 0.5 eV in the vacuum's step, and by up to 1.9 eV, or 30% of an ionisation energy."}], "members": [{"member": "nothing", "note": "A film that we count as having left this phase is 0.08 J/m² lower in r²SCAN+rVV10. Its faces have over 11 μC/cm² of uncancelled charge.", "r²SCAN+rVV10": 2.09, "r²SCAN": 2.09, "PBEsol": 1.91, "LDA": 1.9}, {"member": "1 × (F⁻ added on the polarisation's positive face and O replaced by F on its negative one)", "note": "The bare film that its change counts from is only metastable, 0.08 J/m² over one that has left the phase, in r²SCAN+rVV10.", "r²SCAN+rVV10": 0.41, "r²SCAN": 0.41, "PBEsol": 0.4, "LDA": 0.4}, {"member": "1 × (OH⁻ added on the polarisation's positive face and H⁺ added on its negative one)", "note": "The bare film that its change counts from is only metastable, 0.08 J/m² over one that has left the phase, in r²SCAN+rVV10.", "r²SCAN+rVV10": -0.12, "r²SCAN": -0.12, "PBEsol": -0.1, "LDA": -0.07}], "agreement": {"margin": 0.05, "all methods": {"on_each_member's_sign": {"agree": 3, "disagree": 0}, "on_each_pair's_order": {"agree": 3, "disagree": 0}}, "r²SCAN against r²SCAN+rVV10": {"on_each_member's_sign": {"agree": 3, "disagree": 0}, "on_each_pair's_order": {"agree": 3, "disagree": 0}, "mean_difference": 0.0, "mean_absolute_difference_as_percent_of_the_mean_size": 0.0, "mean_absolute_difference_in_changes_between_members_as_percent_of_their_mean_size": 0.0}, "PBEsol against r²SCAN+rVV10": {"on_each_member's_sign": {"agree": 3, "disagree": 0}, "on_each_pair's_order": {"agree": 3, "disagree": 0}, "mean_difference": -0.0567, "mean_absolute_difference_as_percent_of_the_mean_size": 8.0, "mean_absolute_difference_in_changes_between_members_as_percent_of_their_mean_size": 9.0}, "LDA against r²SCAN+rVV10": {"on_each_member's_sign": {"agree": 3, "disagree": 0}, "on_each_pair's_order": {"agree": 3, "disagree": 0}, "mean_difference": -0.05, "mean_absolute_difference_as_percent_of_the_mean_size": 9.5, "mean_absolute_difference_in_changes_between_members_as_percent_of_their_mean_size": 10.9}}}, {"quantity": "the polar shift in the film's middle, as a percentage of the crystal's", "methods_and_checks": [{"for": ["nothing"], "about": "Single points, in VASP unless another code is named, on r²SCAN+rVV10 structures that the learned potential PET-MAD searched, at 0 K with static nuclei. One-shot HSE06 is HSE06's energy and levels on r²SCAN+rVV10's orbitals, without self-consistency. It hasn't been checked against measurements. A search with twice the effort, from another seed, found a lower form, by over 0.02 J/m², in 0 of 40 bare films that keep their phase. The largest gain was 0.00 J/m², or 0% of their mean surface energy. The records give the forms so found, but a film with no such start may have missed as much."}, {"for": ["1 × (F⁻ added on the polarisation's positive face and O replaced by F on its negative one)"], "about": "Single points, in VASP unless another code is named, on r²SCAN+rVV10 structures that the learned potential PET-MAD searched, at 0 K with static nuclei. One-shot HSE06 is HSE06's energy and levels on r²SCAN+rVV10's orbitals, without self-consistency. It hasn't been checked against measurements. A search with twice the effort, from another seed, found a lower form, by over 0.02 J/m², in 3 of 34 films with an ending or moved ions that keep their phase. The largest gain was 0.09 J/m², or 8% of their mean surface energy. The records give the forms so found, but a film with no such start may have missed as much."}, {"for": ["1 × (OH⁻ added on the polarisation's positive face and H⁺ added on its negative one)"], "about": "Single points, in VASP unless another code is named, on r²SCAN+rVV10 structures that the learned potential PET-MAD searched, at 0 K with static nuclei. One-shot HSE06 is HSE06's energy and levels on r²SCAN+rVV10's orbitals, without self-consistency. It hasn't been checked against measurements. A search with twice the effort, from another seed, found a lower form, by over 0.02 J/m², in 3 of 34 films with an ending or moved ions that keep their phase. The largest gain was 0.09 J/m², or 8% of their mean surface energy. The records give the forms so found, but a film with no such start may have missed as much. With hydrogen on the faces, the levels depend on which of several nearly tied arrangements is lowest. In 33 of our first 94 watered films with several forms, those within 0.1 eV of each other differed by over 0.5 eV in the vacuum's step, and by up to 1.9 eV, or 30% of an ionisation energy."}], "members": [{"member": "nothing", "note": "A film that we count as having left this phase is 0.08 J/m² lower in r²SCAN+rVV10. Its faces have over 11 μC/cm² of uncancelled charge.", "r²SCAN+rVV10": 74.0}, {"member": "1 × (F⁻ added on the polarisation's positive face and O replaced by F on its negative one)", "note": "The bare film that its change counts from is only metastable, 0.08 J/m² over one that has left the phase, in r²SCAN+rVV10.", "r²SCAN+rVV10": 105.0}, {"member": "1 × (OH⁻ added on the polarisation's positive face and H⁺ added on its negative one)", "note": "The bare film that its change counts from is only metastable, 0.08 J/m² over one that has left the phase, in r²SCAN+rVV10.", "r²SCAN+rVV10": 116.0}]}]}